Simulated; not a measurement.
{"formula": "SrMg2GaGe", "space_group": "I4mm", "property": "electric field gradients and quadrupole couplings", "method": {"name": "r²SCAN", "program": "dft", "known_error": "In our tests on 74 crystals, 83 quadrupole couplings of various elements lay typically 10% from the measured ones, and within 25% four times in five, though small ones can be far off."}, "caution": "Some of these results are doubtful; see the notes after them.", "structure": {"cell": {"a": 4.494, "c": 11.655}, "sites": [["Sr", "2a", 0, 0, 0], ["Mg", "4b", 0, 0.5, 0.2467], ["Ga", "2a", 0, 0, 0.3888], ["Ge", "2a", 0, 0, 0.6056]], "relaxed_in": "r²SCAN", "starting_structure": "a calculated one from the Open Quantum Materials Database"}, "values": {"sites": null}, "ground_state": {"method": "r²SCAN", "program": "dft", "energy_above_hull_meV_per_atom": 0, "magnetic_order": "none"}, "notes_on_the_results": {"notes": ["The gradients are for atoms at rest. Vzz is the tensor's principal value of largest size, in 10²¹ V/m², and η its asymmetry. C_Q is the size of eQVzz/h, for ⁶⁹Ga, which has spin 3/2 and Q = +171 mb (Stone, IAEA, INDC(NDS)-0833, 2021). None is given as a value, since a gradient at Ga didn't settle.", "The gradient at Ga didn't settle, since its Vzz of about −0.11 changes by 0.06 on a coarser mesh of k-points.", "Vzz at other sites: Sr +2.23, Mg −0.73, Ge +4.61.", "At another element's site that isn't called unsure, a coarser mesh of k-points may change the gradient by up to a quarter, or by 0.04 × 10²¹ V/m² where it is small."]}, "run_times": {"this_property": ["r²SCAN single point with electric field gradients (5 atoms, 3,888 k-points): 16 s on 16 vCPUs (AMD EPYC).", "r²SCAN single point with electric field gradients (5 atoms, 1,600 k-points): 23 s on 4 vCPUs (AMD EPYC).", "Together these used 5.8 vCPU-minutes."]}}